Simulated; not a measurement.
{"property": "local vibrational modes of a defect", "host": "bulk 2H-MoS₂", "formula": "MoS2", "defect": "N on a site of S paired with Nb on a site of Mo", "symbol": "N_S–Nb_Mo", "charge": "0", "space_group_of_the_host": "P6_3/mmc", "series": ["Local modes of N on a site of S paired with another defect, in bulk 2H-MoS₂", "Local modes of N_S–Nb_Mo in bulk 2H-MoS₂, by charge", "Local modes of N_S–Nb_Mo(0) across hosts"], "method": "Every value is calculated by DFT, and not measured, in the plane-wave PAW program VASP 6.6.1, and is in the meta-GGA r²SCAN unless it's under another method's name. The cell has 72 sites, on the measured lattice (Physical Review B 65, 0921051, 2002), with one mean-value k-point, a cutoff of 500 eV and the PAW files Mo_sv_GW, N_GW_new, Nb_sv_GW and S_GW. Each run began with a rough one in PBEsol. The form and spin that it starts from were the lowest at this charge in HSE06, in a search of many sites, shapes and spins in our DFT code, on an earlier build, in which this charge is stable for some Fermi levels. That leaves out states whose carrier spreads into the host's bands. Such a search misses a lower form in about 4% of cases. r²SCAN relaxed that start, and moved the light atom (N#1) by ±0.02 Å along three axes. The other force constants began as the perfect supercell's in r²SCAN, with guessed springs for new bonds. Those that a local mode needs were then calculated, by further moves along it, until at least 95% of it lay along calculated moves. That analysis is by our own code. To compare methods, the screened hybrid HSE06 and the GGAs PBEsol and RPBE were each set to relax the defect in that cell, and to move it there along the highest of those modes, up to three (only the highest of a degenerate set), allowing for a small change in their shape. All keep that one lattice. Each method's own would change its values. There is no dispersion term, spin–orbit coupling, temperature or zero-point expansion of the lattice.", "lab_check": "For modes of heavier atoms, r²SCAN passed a check against 45 measured lines in semiconductors, with none in an oxide. It found no mode for one. Its harmonic values of the rest were 2.0% off on average and 9% at worst, and its changes between defects in one host were 8% off, with the right sign in 269 of the 270 that were over 3%. HSE06 was about 2% off, and PBEsol and RPBE 3 to 4% too low. Over both H and heavier atoms, 45 isotope shifts were 4.6% off. Most of the measured lines were read in abstracts, reviews and tables, and no mode in a gap of the host's bands was among them.", "known_error": "In 95 defects in oxides, nitrides and other crystals with wide gaps, a cell of about twice this size changed local modes by 0.5% on average and 2.6% at most, but for one that relaxed otherwise. A 2×2×2 k-mesh changed those of about 120 defects by 0.2% on average and 3% at most. Harder PAW files at 950 eV changed 115 defects' modes by 0.5% on average and 7% at most. Moving every atom changed three defects' by at most 0.2%. A mode near a band's edge can count as local in one cell and not in another, and one can be missed if it's weakly localised, above all in a gap, or if it lies mostly on a displaced neighbour. Under 1,000 cm⁻¹ HSE06's values, which come from its forces, are now and then rough. ", "definitions": "A local mode here lies outside the perfect crystal's phonon bands (over 1% above their top, or in a gap and 2.5% clear of them), and has at least 30% of its kinetic energy on the light atoms and their neighbours. The defect's other atoms may have modes of their own, which are given apart, and only where they were calculated and lie over 2% above the bands. The point group is that of the atoms within about 3 Å of the defect, to 0.05 Å. Modes that it makes degenerate are given as one, at their mean, since the cell's shape and its k-points can split them, and can lower the point group too. Wavenumbers are harmonic unless they're called anharmonic, and are for each element's commonest isotope. Whether a mode shows in infrared absorption or Raman scattering isn't calculated. A light atom's force constants and own wavenumbers are with every other atom held, along its three principal axes, and aren't lines of a spectrum. Its quartiles are those of the wavenumbers among which its kinetic energy along that axis is shared once all atoms move. Inside the host's bands these are rough, since they rest mostly on the perfect crystal's force constants, and are no sharp lines. A small v is a vacancy.", "structure_in_r²SCAN": {"shape": "One Nb lies on a 6-fold site of Mo, with 1 N at 2.02 Å, 5 S at 2.46 to 2.49 Å and 2 Mo at 3.04 Å. One N lies 0.58 Å from a 3-fold site of S, with 2 Mo at 1.99 Å and 1 Nb at 2.02 Å. Those two atoms are 2.02 Å apart.", "point_group": "Cs", "atoms_Å": {"N#1": "0.000 0.000 0.000", "Mo#2": "1.497 0.864 0.981", "Mo#3": "-1.499 0.865 0.981", "Nb#4": "-0.001 -1.781 0.959"}, "largest_force_left_eV/Å": 0.005}, "electrons_in_r²SCAN": {"net_spin_μB": 0, "least_gap_within_one_spin_at_the_k_point_eV": 0.57, "energies_of_other_net_spins_above_it_unrelaxed_eV": {"2 μB": 0.48}}, "top_of_the_host's_phonon_bands_in_r²SCAN": "476 cm⁻¹, from the force constants of a perfect cell of 120 sites. Those lack the long-range field of the longest longitudinal optical waves, which may lie higher, or in a gap. Without that field a gap among the optical bands can also close, and a mode in it then isn't listed.", "local_modes": [{"r²SCAN_wavenumber_cm⁻¹": 610, "degeneracy": 1, "lies": "28% above the host's phonon bands", "shares_of_its_kinetic_energy": {"N#1": 0.87, "Mo#2": 0.04, "Mo#3": 0.04}, "moves_for_a_longest_of_1": {"N#1": "-0.01 -0.23 -0.97", "Mo#2": "0.04 0.04 0.05", "Mo#3": "-0.04 0.04 0.05", "Nb#4": "0.00 -0.04 0.04"}, "changes_of_bonds_with_those_moves": {"N#1–Mo#2": 0.66, "N#1–Mo#3": 0.65, "N#1–Nb#4": 0.31}, "direction_of_N#1's_move": "13° from the c axis", "isotopes_in_r²SCAN": [{"change": "¹⁵N in place of ¹⁴N at N#1", "wavenumber_cm⁻¹": 592, "shift_cm⁻¹": -17.8}], "by_method_cm⁻¹": {"r²SCAN": 610, "HSE06": 625, "PBEsol": 598, "RPBE": 591, "r²SCAN with harder PAW files at 950 eV": 611}, "methods'_range_as_%_of_their_mean": 5.6}, {"r²SCAN_wavenumber_cm⁻¹": 584, "degeneracy": 1, "lies": "23% above the host's phonon bands", "shares_of_its_kinetic_energy": {"N#1": 0.92, "Nb#4": 0.04}, "moves_for_a_longest_of_1": {"N#1": "0.01 0.98 -0.21", "Nb#4": "0.00 -0.07 0.03"}, "changes_of_bonds_with_those_moves": {"N#1–Mo#2": -0.35, "N#1–Mo#3": -0.32, "N#1–Nb#4": 1.04}, "direction_of_N#1's_move": "78° from the c axis", "isotopes_in_r²SCAN": [{"change": "¹⁵N in place of ¹⁴N at N#1", "wavenumber_cm⁻¹": 566, "shift_cm⁻¹": -18.1}], "by_method_cm⁻¹": {"r²SCAN": 584, "HSE06": 592, "PBEsol": 578, "RPBE": 569, "r²SCAN with harder PAW files at 950 eV": 585}, "methods'_range_as_%_of_their_mean": 3.9}, {"r²SCAN_wavenumber_cm⁻¹": 550, "degeneracy": 1, "lies": "16% above the host's phonon bands", "shares_of_its_kinetic_energy": {"N#1": 0.93, "Mo#3": 0.02, "Mo#2": 0.02}, "moves_for_a_longest_of_1": {"N#1": "1.00 -0.02 0.00", "Mo#2": "-0.06 -0.01 -0.01", "Mo#3": "-0.06 0.01 0.01"}, "changes_of_bonds_with_those_moves": {"N#1–Mo#2": -0.8, "N#1–Mo#3": 0.82}, "direction_of_N#1's_move": "90° from the c axis", "isotopes_in_r²SCAN": [{"change": "¹⁵N in place of ¹⁴N at N#1", "wavenumber_cm⁻¹": 532, "shift_cm⁻¹": -17.1}], "by_method_cm⁻¹": {"r²SCAN": 550, "HSE06": 546, "PBEsol": 552, "RPBE": 537, "r²SCAN with harder PAW files at 950 eV": 551}, "methods'_range_as_%_of_their_mean": 2.7}, {"r²SCAN_wavenumber_cm⁻¹": 259, "degeneracy": 1, "lies": "in the gap between the host's phonon bands, from 241 to 287 cm⁻¹", "motion": "It's mostly a motion of other atoms, with under a tenth of its kinetic energy on N#1.", "shares_of_its_kinetic_energy": {"Mo#3": 0.2, "Mo#2": 0.2, "Nb#4": 0.2, "N#1": 0.03}, "moves_for_a_longest_of_1": {"N#1": "0.00 -0.09 0.91", "Mo#2": "0.87 0.45 0.03", "Mo#3": "-0.88 0.45 0.02", "Nb#4": "0.00 -1.00 0.00"}, "changes_of_bonds_with_those_moves": {"N#1–Mo#2": 0.45, "N#1–Mo#3": 0.45, "N#1–Nb#4": 0.37}, "isotopes_in_r²SCAN": [{"change": "¹⁵N in place of ¹⁴N at N#1", "wavenumber_cm⁻¹": 259, "shift_cm⁻¹": -0.2}]}], "light_atoms_in_r²SCAN": [{"atom": "N#1", "neighbours_Å": {"Mo#2": 1.987, "Mo#3": 1.989, "Nb#4": 2.023}, "principal_axes": [{"axis": "0.01 0.47 0.88", "force_constant_eV/Å²": 17.2, "own_wavenumber_cm⁻¹": 578, "quartiles_cm⁻¹": [610, 610, 610]}, {"axis": "0.01 0.88 -0.47", "force_constant_eV/Å²": 16.3, "own_wavenumber_cm⁻¹": 563, "quartiles_cm⁻¹": [580, 580, 580]}, {"axis": "1.00 -0.02 -0.01", "force_constant_eV/Å²": 14.6, "own_wavenumber_cm⁻¹": 533, "quartiles_cm⁻¹": [550, 550, 550]}]}], "bonds_by_method_Å": {"mean from N#1 to Mo#2 and Mo#3": {"r²SCAN": 1.988, "HSE06": 1.977, "PBEsol": 1.985, "RPBE": 1.998, "r²SCAN with harder PAW files at 950 eV": 1.988}}, "host_crystal": {"primitive_cell_Å": ["3.1690 0.0000 0.0000", "-1.5845 2.7444 0.0000", "0.0000 0.0000 12.3240"], "supercell_matrices": {"72 sites": [[2, 4, 0], [2, -2, 0], [-1, 0, -1]]}}, "run_times": ["r²SCAN relaxation, force constants and local modes, in VASP, in the small cell (72 atoms): 2,124 s on 16 vCPUs (Intel Xeon).", "HSE06 relaxation and displacements, in VASP, in the small cell (72 atoms): 4,450 s on 32 vCPUs (Intel Xeon).", "PBEsol relaxation and displacements, in VASP, in the small cell (72 atoms): 534 s on 16 vCPUs (Intel Xeon).", "RPBE relaxation and displacements, in VASP, in the small cell (72 atoms): 6,182 s on 16 vCPUs (Intel Xeon).", "r²SCAN relaxation and displacements, in VASP, in the small cell, with harder PAW files at 950 eV (72 atoms): 4,565 s on 16 vCPUs (AMD EPYC).", "r²SCAN single point at another spin, in VASP, in the small cell (72 atoms): 318 s on 16 vCPUs (Intel Xeon)."]}